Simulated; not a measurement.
{"formula": "CsAg5Te3", "space_group": "P4_2/mnm", "property": "the gap and the moments in a hybrid functional", "method": {"name": "a hybrid functional, starting from the crystal as relaxed in r²SCAN+rVV10", "program": "dft", "settings": {"hybrid": "r2SCAN0"}, "run_in": "r²SCAN0", "as_run": ["The DFT code calculated the crystal as relaxed in r²SCAN+rVV10, with no atom moved, in r²SCAN0, which has 25% exact exchange at every range, with the rest of exchange and correlation from r²SCAN."], "in_general": "Bands and any moments are made self-consistent in the hybrid from the ground state's magnetic order, with atoms held and without spin–orbit coupling. The less a crystal screens, the more exact exchange it needs. In our tests against 125 nonmagnetic solids' measured gaps, HSE06 was mostly nearer where PBE0 gave under 5 eV, which averaged 0.5 too wide. PBE0 was nearer above. Beyond 6.5 eV both fell short. The DFT code gives the levels and the moments, and our own scripts find the band edges among them.", "caveats": ["Spin–orbit coupling, which is left out, may narrow this gap. In our tests on 257 tellurides, pooled over methods from PBE and r²SCAN to hybrids and G₀W₀, it took 0.2 eV off the gap in the median, and up to 0.6."]}, "notes": ["The DFT code calculated the crystal as relaxed in r²SCAN+rVV10, with no atom moved, in r²SCAN0, which has 25% exact exchange at every range, with the rest of exchange and correlation from r²SCAN."], "structure": {"cell": {"a": 14.619, "c": 4.547}, "sites": [["Cs", "4f", 0.1114, 0.1114, 0], ["Ag", "4g", 0.1802, 0.8198, 0], ["Ag", "8i", 0.0143, 0.3977, 0], ["Ag", "8i", 0.211, 0.415, 0], ["Te", "4f", 0.3998, 0.3998, 0], ["Te", "8i", 0.1765, 0.6146, 0]], "relaxed_in": "r²SCAN+rVV10", "starting_structure": "a measured one from the Crystallography Open Database"}, "values": {"band_gap_by_r²SCAN0_in_eV": 1.33}, "notes_on_the_results": {"notes": ["Band gap (r²SCAN0): 1.33 eV, direct, at Γ. Spin–orbit coupling, which is left out, may narrow this gap. In our tests on 257 tellurides, pooled over methods from PBE and r²SCAN to hybrids and G₀W₀, it took 0.2 eV off the gap in the median, and up to 0.6. r²SCAN+rVV10's own gap is 0.17 eV, and direct."]}, "run_times": {"this_calculation": ["r²SCAN0 single point (36 atoms, 6 k-points): 35 s on 32 vCPUs (AMD EPYC).", "r²SCAN0 single point with band energies, 2 runs (36 atoms, 6 k-points): 72 s (bands at 3 k-points) and 1.7 min (bands at 2 k-points) on 32 vCPUs (AMD EPYC).", "Together these used 1.8 vCPU-hours."]}}